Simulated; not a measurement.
{"formula": "In2Se2S", "space_group": "I4_1md", "property": "point defect", "of": {"defect": "In vacancy"}, "method": {"name": "HSE06 supercell at one k-point, with the atoms held where r²SCAN+rVV10 left them after a search in PBEsol, and corrected for its size", "program": "VASP 6.6.1, with our DFT code for the band gap and the permittivities, and pydefect 0.10.1 for the correction", "known_error": "This sort of defect wasn't checked systematically, but donors' levels deeper than 0.1 eV were 0.3 eV from measured ones on average, and anion vacancies' 0.5 eV."}, "notes": ["Charges from +1 to −3 were calculated, in a supercell of 50 atoms whose images lie 12.0 Å apart. There, at one mean-value k-point, away from Γ, VASP relaxed 32 defect structures with PBEsol, and then, with r²SCAN+rVV10, the best at each charge that the defect held. A relaxation stops, often at its first step in the second functional, once it is predicted to gain under 4 meV more in the first or 8 meV in the second, and that gain is counted. One that runs out of steps may have up to 50 meV left. The size correction (after Kumagai and Oba) uses a static permittivity of 7.1 to 8.3 by axis.", "Only the nearest neighbours are listed, so longer bonds may be left out.", "The remaining notes are on the crystal's structure and ground state.", "The gap in r²SCAN+rVV10 is typically 20 to 30% too narrow, by our tests."], "caution": "Some of these results are doubtful; see the notes after them.", "structure": {"cell": {"a": 7.421, "c": 11.952}, "sites": [["In", "8b", 0, 0.2388, 0], ["Se", "8b", 0, 0.24, 0.2171], ["S", "4a", 0, 0, 0.6297]], "relaxed_in": "r²SCAN+rVV10", "starting_structure": "a calculated one from the Alexandria database"}, "values": {"host_band_gap_eV": 2.35, "stable_charges": [1, -1, -3], "further_charges_may_be_stable": true, "transition_levels": [{"charges": "+1/-1", "above_valence_band_eV": 1.28, "below_conduction_band_eV": 1.07}, {"charges": "-1/-3", "above_valence_band_eV": 1.9, "below_conduction_band_eV": 0.45}]}, "ground_state": {"method": "r²SCAN+rVV10", "program": "our DFT code", "energy_above_hull_meV_per_atom": 86, "magnetic_order": "none"}, "notes_on_the_results": {"notes": ["VASP then ran HSE06 on five of the defect's structures and on the perfect cell, with the atoms held. Those are the states that were stable in r²SCAN or might become so, and the hybrid hasn't tested any other charge. The valence-band top is the perfect cell's highest level, moved by r²SCAN's step from its k-point to the true top, and the gap of 2.4 eV is HSE06's by our DFT code.", "As the Fermi level rises through the gap, the defect's charge goes from +1 to −1, then −3. (+1/−1) lies 1.28 eV above the valence-band top and 1.07 eV below the conduction-band bottom. It takes more than one electron at once, but there the charge 0 lies 0.05 eV higher, so near that a negative U isn't shown. (−1/−3) lies 1.90 eV above the valence-band top and 0.45 eV below the conduction-band bottom. It takes more than one electron at once, but there the charge −2 lies 0.05 eV higher, so near that a negative U isn't shown.", "Counting from the valence-band top, the study from r²SCAN+rVV10's energies, in the same gap, has (+1/−1) at 1.14 eV; (−1/−2) at 1.76 eV; (−2/−3) at 1.81 eV.", "At a charge of −3, one S atom nearby moves 1.6 Å away from the site, and then has 3 In at 2.44 to 2.75 Å. At a charge of −1, one S atom nearby moves 1.6 Å away from the site, and then has 3 In at 2.44 to 2.73 Å, and two Se have formed a bond of 2.42 Å. At a charge of +1, one S atom nearby moves 1.3 Å, and then has 1 Se at 2.22 Å and 1 In at 2.47 Å, and 4 atoms have between them formed 1 S–Se bond of 2.22 Å and 1 Se–Se bond of 2.42 Å.", "At a charge of +1 at least one starting structure didn't settle, or rearranged the whole cell, and is left out. At a charge of −1 or above, the vacancy's holes can bond the anions around it in many ways. So further starting structures brought those anions together, or moved one towards the empty site. The most promising new structures, if any, were also relaxed in r²SCAN+rVV10, and count where it finds them clearly lower. A still lower one isn't ruled out."]}, "run_times": {"this_property": ["Our DFT code, r²SCAN single point, 2 runs (10 atoms): 5 s (3×3×3 k-mesh) and 13 s (5×5×5 k-mesh) on 4 vCPUs (Intel Xeon).", "Our DFT code, r²SCAN single point with band energies, 4 runs (10 atoms): from 9 s (3×3×3 k-mesh, bands at 8 k-points) to 32 s (3×3×3 k-mesh, bands at 42 k-points) on 4 vCPUs (Intel Xeon), summing to 72 s.", "Our DFT code, HSE06 single point with band energies (10 atoms, 3×3×3 k-mesh, bands at 2 k-points): 61 s on 16 vCPUs (AMD EPYC).", "Our DFT code, r²SCAN DFPT Γ-point phonons, permittivity and Born charges with their ground state (10 atoms, 75 k-points, further k-points of its own for the field's response): 85 s on 4 vCPUs (AMD EPYC 9R45).", "pydefect, finite-size charge corrections, 36 runs: 2 to 4 s each on 4 vCPUs, summing to 85 s.", "Its runs, timed or not, include those on the perfect crystal, and the semilocal search for the defect's structures."]}}